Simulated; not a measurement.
{"formula": "Ag2Ga13", "space_group": "R-3m", "property": "relaxed structure and formation energy", "method": {"name": "r²SCAN", "program": "dft", "known_error": "On alloys and other crystals with few anions or none in our tests, it missed measured formation enthalpies by 0.05 eV per atom and volumes by 1.5% on average. Its competing phases and elements may have used any of our builds. Put on one zero, their energies agreed within 0.13 meV per atom in nine of ten, but about one magnetic run in fifty ended in another state."}, "notes": ["The hull is built from a list of measured and predicted phases of these elements, in the same method. Most of those were relaxed by a learned potential and then loosely by DFT, which in a few left the potential's cell as it was.", "In our tests the cohesive energies of 22 transition metals missed by 0.4 eV per atom on average, and a compound carries its elements' errors in proportion.", "The states at the Fermi level are averaged over about 0.1 eV.", "A label such as Ga1 counts that element's sites, in the structure's order.", "The formation energy is relative to fcc Ag and α-Ga.", "Our list of phases has no other structure of this formula, so none was compared."], "values": {"formation_energy_eV_per_atom": 0.109, "energy_above_hull_meV_per_atom": 111, "cohesive_energy_eV_per_atom": 2.73, "band_gap_eV": 0.0, "states_at_fermi_level_per_eV_per_atom": 0.31, "unenhanced_sommerfeld_coefficient_mJ_per_K2_per_mol_of_atoms": 0.73, "density_g_per_cm3": 6.46, "volume_Å3_per_atom": 19.22, "magnetic_order": "none", "dimensions_of_bonding": 3, "is_polar": false, "nearest_neighbours_Å": {"Ga–Ga": 2.52, "Ag–Ga": 2.78}, "neighbours": {"Ag": "9 Ga (3 at 2.78, 3 at 2.80 and 3 at 2.86 Å)", "Ga1": "6 Ga at 2.80 Å", "Ga2": "6 Ga at 2.52 to 2.74 Å and 2 Ag at 2.80 and 2.86 Å", "Ga3": "8 Ga at 2.65 to 3.00 Å and 1 Ag at 2.78 Å"}, "lowest_mixture_of_other_formulas": [{"formula": "Ga", "share_of_atoms": 0.822}, {"formula": "Ag3Ga", "space_group": "R3", "share_of_atoms": 0.178, "formation_energy_eV_per_atom": -0.014, "structure_is_by_analogy": true}], "energy_above_that_mixture_meV_per_atom": 111}, "structure": {"cell": {"a": 7.58, "c": 17.38}, "sites": [["Ag", "6c", 0, 0, 0.2598], ["Ga", "3a", 0, 0, 0], ["Ga", "18h", 0.1204, 0.8796, 0.3968], ["Ga", "18h", 0.1251, 0.8749, 0.1308]], "relaxed_in": "r²SCAN", "before_relaxation": {"source": "a calculated one from the Alexandria database", "space_group": "R-3m", "cell": {"a": 7.631, "c": 18.008}, "sites": [["Ag", "6c", 0, 0, 0.2633], ["Ga", "3a", 0, 0, 0], ["Ga", "18h", 0.1213, 0.8787, 0.3968], ["Ga", "18h", 0.1247, 0.8753, 0.133]]}}, "notes_on_the_results": {"notes": ["DFT reaches this structure both by itself and after a learned potential has taken the relaxation's first steps. No distortion of lower symmetry was looked for, except any that an order of spins or orbitals brings, so the crystal may be unstable against one.", "No moments survive from a start with parallel spins."]}, "run_times": {"relaxation_and_ground_state": ["The learned potential PET-MAD, first guess at the structure, which DFT may not use (15 atoms): 12 s on 4 vCPUs (AMD EPYC).", "r²SCAN single point, 4 runs (15 atoms): from 7 s (5×5×5 k-mesh, light settings) to 12 s (5×5×5 k-mesh, spin-polarised, light settings) on 4 vCPUs (Intel Xeon), summing to 38 s.", "r²SCAN single point (15 atoms, 7×7×7 k-mesh): 9 s on 16 vCPUs (Intel Xeon).", "r²SCAN relaxation, 2 runs (15 atoms): 10 s (4×4×4 k-mesh, 5 steps) and 17 s (175 k-points, 6 steps) on 16 vCPUs (Intel Xeon).", "r²SCAN single point with band energies (15 atoms, 196 k-points, bands at 101 k-points): 11 s on 16 vCPUs (Intel Xeon).", "Together these used 16 vCPU-minutes."]}}